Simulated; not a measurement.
{"formula": "LaMgPd", "space_group": "Pnma", "property": "relaxed structure and formation energy", "method": {"name": "r²SCAN", "program": "dft", "known_error": "On alloys and other crystals with few anions or none in our tests, it missed measured formation enthalpies by 0.05 eV per atom and volumes by 1.5% on average. Its competing phases and elements may have used any of our builds. Put on one zero, their energies agreed within 0.13 meV per atom in nine of ten, but about one magnetic run in fifty ended in another state."}, "notes": ["A learned potential took the relaxation's first steps, and DFT finished it. No distortion of lower symmetry was looked for, except any that an order of spins or orbitals brings, so the crystal may be unstable against one.", "The hull is built from a list of measured and predicted phases of these elements, in the same method. Most of those were relaxed by a learned potential and then loosely by DFT, which in a few left the potential's cell as it was.", "In our tests the cohesive energies of 22 transition metals missed by 0.4 eV per atom on average, and a compound carries its elements' errors in proportion.", "The states at the Fermi level are averaged over about 0.1 eV.", "The formation energy is relative to double hcp La, hcp Mg and fcc Pd (ferromagnetic in r²SCAN, unlike the real metal; the moments lower that metal by about 10 meV per Pd atom)."], "values": {"formation_energy_eV_per_atom": -0.647, "energy_above_hull_meV_per_atom": 12, "cohesive_energy_eV_per_atom": 3.89, "band_gap_eV": 0.0, "states_at_fermi_level_per_eV_per_atom": 0.7, "unenhanced_sommerfeld_coefficient_mJ_per_K2_per_mol_of_atoms": 1.66, "density_g_per_cm3": 6.24, "volume_Å3_per_atom": 23.91, "magnetic_order": "none", "dimensions_of_bonding": 3, "is_polar": false, "nearest_neighbours_Å": {"Mg–Pd": 2.84, "La–Pd": 3.05}, "neighbours": {"La": "5 Pd (1 at 3.05, 2 at 3.17 and 2 at 3.19 Å), 6 Mg at 3.37 to 3.75 Å and 4 La (2 at 3.90 and 2 at 3.93 Å)", "Mg": "4 Pd (3 at 2.84 and 1 at 2.97 Å), 2 Mg at 3.10 Å and 6 La at 3.37 to 3.75 Å [distorted cuboctahedron]", "Pd": "4 Mg (3 at 2.84 and 1 at 2.97 Å) and 5 La (1 at 3.05, 2 at 3.17 and 2 at 3.19 Å)"}, "lowest_mixture_of_other_formulas": [{"formula": "La2MgPd2", "space_group": "P4/mbm", "share_of_atoms": 0.556, "formation_energy_eV_per_atom": -0.737, "structure_is_by_analogy": true}, {"formula": "LaMg2Pd", "space_group": "Cmcm", "share_of_atoms": 0.444, "formation_energy_eV_per_atom": -0.54, "structure_is_from": "the Materials Project"}], "energy_above_that_mixture_meV_per_atom": 3}, "structure": {"cell": {"a": 7.42, "b": 4.406, "c": 8.776}, "sites": [["La", "4c", 0.0464, 0.25, 0.1813], ["Mg", "4c", 0.129, 0.25, 0.5594], ["Pd", "4c", 0.2526, 0.25, 0.8812]], "relaxed_in": "r²SCAN", "before_relaxation": {"source": "a calculated one from the Alexandria database", "space_group": "Pnma", "cell": {"a": 7.476, "b": 4.351, "c": 8.873}, "sites": [["La", "4c", 0.0443, 0.25, 0.1824], ["Mg", "4c", 0.1317, 0.25, 0.5591], ["Pd", "4c", 0.2522, 0.25, 0.8786]]}}, "notes_on_the_results": {"notes": ["The crystal lies 12 meV per atom above another structure of this formula, one from the Materials Project in space group P-62m. That structure has a formation energy of −0.659 eV per atom and 24.1 Å³ per atom, and is listed with 9 atoms in its primitive cell. On its own mesh of k-points, that structure's gap is zero in r²SCAN. The Materials Project or the COD lists a sample in that space group.", "The relaxed crystal is itself among the listed phases, one built by analogy with a form of LaPdZn.", "No lower state came from starting with parallel or opposed spins."]}, "run_times": {"relaxation_and_ground_state": ["The learned potential PET-MAD, first guess at the structure, which DFT may not use (12 atoms): 13 s on 4 vCPUs (Intel Xeon).", "r²SCAN single point, 7 runs (12 atoms): from 15 s (108 k-points, light settings) to 42 s (108 k-points, spin-polarised, light settings) on 4 vCPUs, summing to 3.3 min.", "r²SCAN single point, 4 runs: from 9 s (12 atoms, 108 k-points, spin-polarised, light settings) to 23 s (24 atoms, 54 k-points, spin-polarised, light settings) on 16 vCPUs (AMD EPYC), summing to 67 s.", "r²SCAN relaxation (12 atoms, 144 k-points, 6 steps): 12 s on 16 vCPUs (AMD EPYC).", "r²SCAN single point with band energies (12 atoms, 168 k-points, bands at 158 k-points): 15 s on 16 vCPUs (AMD EPYC).", "Together these used 39 vCPU-minutes."]}}